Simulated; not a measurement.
{"formula": "ScTaNi2Sn2", "space_group": "R3m", "property": "elastic stiffness", "method": {"name": "r²SCAN, from the stresses under strains of about 1% with the atoms relaxed, at 0 K", "program": "dft", "known_error": "In our tests of r²SCAN on semiconductors and insulators without moments, the bulk modulus was typically 6% from the measured one (167 crystals), and the shear modulus 4%, mostly too high (57)."}, "notes": ["The constants are the independent ones, in Voigt's notation, with x along a and y in the plane of a and b.", "The first three moduli are a polycrystal's, as Hill's means of Reuss's and Voigt's bounds, and they give the sound speeds and the Debye temperature. The hydrostatic bulk modulus is a single crystal's, in the limit of zero pressure. The minimum conductivity is Cahill's estimate of what vibrations alone would carry in the same solid fully disordered, at high temperature, and isn't the crystal's.", "An elastically stable crystal can still have unstable vibrations.", "The values leave out spin–orbit coupling.", "The remaining notes are on the crystal's structure and ground state.", "In an intermetallic compound, boride, carbide or silicide of a transition metal, the gap in r²SCAN can be too wide as well as too narrow."], "structure": {"cell": {"a": 4.25, "c": 20.912}, "sites": [["Sc", "3a", 0, 0, 0], ["Ta", "3a", 0, 0, 0.4976], ["Ni", "3a", 0, 0, 0.3789], ["Ni", "3a", 0, 0, 0.8698], ["Sn", "3a", 0, 0, 0.249], ["Sn", "3a", 0, 0, 0.7489]], "relaxed_in": "r²SCAN", "starting_structure": "a calculated one, made by putting other elements into a structure from the Materials Project or the Crystallography Open Database and relaxing it with the learned potential PET-OMat"}, "values": {"bulk_modulus_GPa": 132, "shear_modulus_GPa": 81.3, "young_modulus_GPa": 202, "poisson_ratio": 0.25, "elastically_stable": true, "elastic_constants_GPa": {"C11": 242, "C12": 80.8, "C13": 79.7, "C33": 227, "C44": 84.8, "C14": 5.4}, "density_g_per_cm3": 8.84, "hydrostatic_bulk_modulus_GPa": 132, "bulk_modulus_bounds_GPa": [132, 132], "shear_modulus_bounds_GPa": [81.1, 81.5], "universal_anisotropy_index": 0.02, "bulk_over_shear_modulus": 1.63, "young_moduli_along_x_y_z_GPa": [201, 201, 187], "linear_compressibilities_along_x_y_z_per_TPa": [2.43, 2.43, 2.7], "longitudinal_sound_speed_km_per_s": 5.22, "transverse_sound_speed_km_per_s": 3.03, "mean_sound_speed_km_per_s": 3.36, "debye_temperature_K": 381, "minimum_lattice_thermal_conductivity_W_per_m_K": 0.91}, "ground_state": {"method": "r²SCAN", "program": "dft", "energy_above_hull_meV_per_atom": 0, "magnetic_order": "none"}, "run_times": {"this_property": ["r²SCAN relaxation in a fixed cell for the elastic constants, 4 runs (6 atoms, 500 k-points, 4 steps): 18 to 22 s each on 16 vCPUs (AMD EPYC), summing to 80 s."]}}